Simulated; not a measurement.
{"material": "amorphous Si₀.₆Sn₀.₄O₂ on GaN", "family": "amorphous insulators on GaN and silicon carbide", "design": {"channel": "GaN", "host": "Si", "guest": "Sn", "share": 0.4, "nitrogen": 0}, "what": "one periodic stack of amorphous Si₀.₆Sn₀.₄O₂ and GaN(0001), with two interfaces", "formula": "Ga120Sn16H18N120O89Si24", "method": "Quenched from the melt with the learned potential PET-MAD, and partly relaxed in r²SCAN with the channel's inner planes held. The barriers use this stack's line-up, HSE06 edges for the channel, and dielectric-dependent PBE0 edges for the vibrating glass. The channel is two mirrored halves, whose backs are capped with hydrogen and face each other across a gap.", "check_against_measurements": {"summary": "Barriers for holes were compared with 18 photoemission values from three groups, mostly of simple oxides on GaN. A change of insulator within one group's values was 0.63 eV off, against 1.03 eV for predicting no change, but among the metal oxides alone it was hardly better than predicting no change. Barriers for electrons failed the same check (1.6 eV off, no better than no change), and oxynitrides, the interface's own dipole and the other properties are unchecked.", "properties": {"barrier for holes": {"bar": "missed, with an error in a change of 0.63 eV, where 0.5 was allowed and predicting no change gives 1.03", "least_change_taken_as_resolved": "0.65 eV"}}, "failed": {"barrier for electrons": "an error in a change of 1.63 eV, against a bar of 0.50 and 1.60 for predicting no change"}}, "known_limit": "Against 12 measured cases on GaN and SiC, ten of this method's conduction edges were within about 0.8 eV, as often high as low. MgO's was about 3 eV too low, and that of an oxide of Al and Ti 1.5 eV too high. So a change in the barrier for electrons between insulators was no better than predicting none.", "caveats": ["By our own rule, a cell is partly crystallised if its cations' strongest Bragg peak is over half a perfect crystal's. Glassy ones have 0.15 to 0.4 of it, and some lie between.", "The hybrid's gaps of these glasses can miss those of real films by about 2 eV either way. Silica's is 9.9 eV against a measured 8.9 (Afanas'ev and Stesmans, 2000), and MgO's barriers on GaN are 2.3 eV for holes and 0.1 for electrons, against a measured 1.2 and 2.8 (Supardan and colleagues, 2019)."], "against_photoemission": "This very pair wasn't compared. In the check's SiO₂ on GaN, the barrier for holes is within 0.1 eV of the median of 2 series of measurements (whose values span 1.2 eV). This design may miss by another amount.", "quench_ps": 13.8, "partly_crystallised": false, "strongest_bragg_peak_of_the_cations": 0.211, "barriers_ev": {"electrons": -0.252, "holes": 3.157}, "r2scan_gap_at_one_k_point_ev": 0.349, "largest_force_left_ev_angstrom": 0.115, "structure_from_learned_potential": {"lattice_angstrom": [[9.567, 5.524, 0.0], [-9.567, 5.524, 0.0], [0.0, 0.0, 48.242]], "sites_fractional": [["Ga", 0.9996, 0.5007, 0.5794], ["Ga", 0.1711, 0.8379, 0.578], ["Ga", 0.0079, 0.0036, 0.5849], ["Ga", 0.1685, 0.3401, 0.5839], ["Ga", 0.3391, 0.67, 0.5812], ["Ga", 0.3401, 0.1727, 0.581], ["Ga", 0.5043, 0.5099, 0.5832], ["Ga", 0.6816, 0.8419, 0.5803], ["Ga", 0.5046, 0.0026, 0.5823], ["Ga", 0.6685, 0.3366, 0.5799], ["Ga", 0.8413, 0.6708, 0.5831], ["Ga", 0.8366, 0.1699, 0.5795], ["N", 0.1701, 0.6674, 0.5685], ["N", 0.3408, 0.0046, 0.5672], ["N", 0.171, 0.1734, 0.5698], ["N", 0.3357, 0.5024, 0.5684], ["N", 0.5067, 0.8348, 0.5685], ["N", 0.5037, 0.3423, 0.5691], ["N", 0.6745, 0.6701, 0.5688], ["N", 0.8489, 0.0111, 0.5671], ["N", 0.6681, 0.1682, 0.5672], ["N", 0.8365, 0.5047, 0.5673], ["N", 0.0024, 0.8379, 0.5679], ["N", 0.0028, 0.3366, 0.5675], ["Ga", 0.1674, 0.6664, 0.5275], ["Ga", 0.3353, 0.0013, 0.5274], ["Ga", 0.166, 0.1671, 0.5291], ["Ga", 0.3334, 0.4994, 0.5283], ["Ga", 0.501, 0.8337, 0.5281], ["Ga", 0.5001, 0.3349, 0.5282], ["Ga", 0.6678, 0.6665, 0.5284], ["Ga", 0.8364, 0.0017, 0.5275], ["Ga", 0.6664, 0.1663, 0.5275], ["Ga", 0.8337, 0.5012, 0.5275], ["Ga", 0.9988, 0.8342, 0.528], ["Ga", 0.0008, 0.3332, 0.5276], ["N", 0.0, 0.5, 0.5145], ["N", 0.1667, 0.8333, 0.5145], ["N", 0.0, 0.0, 0.5145], ["N", 0.1667, 0.3333, 0.5145], ["N", 0.3333, 0.6667, 0.5145], ["N", 0.3333, 0.1667, 0.5145], ["N", 0.5, 0.5, 0.5145], ["N", 0.6667, 0.8333, 0.5145], ["N", 0.5, 0.0, 0.5145], ["N", 0.6667, 0.3333, 0.5145], ["N", 0.8333, 0.6667, 0.5145], ["N", 0.8333, 0.1667, 0.5145], ["Ga", 0.0, 0.5, 0.4739], ["Ga", 0.1667, 0.8333, 0.4739], ["Ga", 0.0, 0.0, 0.4739], ["Ga", 0.1667, 0.3333, 0.4739], ["Ga", 0.3333, 0.6667, 0.4739], ["Ga", 0.3333, 0.1667, 0.4739], ["Ga", 0.5, 0.5, 0.4739], ["Ga", 0.6667, 0.8333, 0.4739], ["Ga", 0.5, 0.0, 0.4739], ["Ga", 0.6667, 0.3333, 0.4739], ["Ga", 0.8333, 0.6667, 0.4739], ["Ga", 0.8333, 0.1667, 0.4739], ["N", 0.1667, 0.6667, 0.4607], ["N", 0.3333, 1.0, 0.4607], ["N", 0.1667, 0.1667, 0.4607], ["N", 0.3333, 0.5, 0.4607], ["N", 0.5, 0.8333, 0.4607], ["N", 0.5, 0.3333, 0.4607], ["N", 0.6667, 0.6667, 0.4607], ["N", 0.8333, 1.0, 0.4607], ["N", 0.6667, 0.1667, 0.4607], ["N", 0.8333, 0.5, 0.4607], ["N", 0.0, 0.8333, 0.4607], ["N", 1.0, 0.3333, 0.4607], ["Ga", 0.1667, 0.6667, 0.4201], ["Ga", 0.3333, 1.0, 0.4201], ["Ga", 0.1667, 0.1667, 0.4201], ["Ga", 0.3333, 0.5, 0.4201], ["Ga", 0.5, 0.8333, 0.4201], ["Ga", 0.5, 0.3333, 0.4201], ["Ga", 0.6667, 0.6667, 0.4201], ["Ga", 0.8333, 1.0, 0.4201], ["Ga", 0.6667, 0.1667, 0.4201], ["Ga", 0.8333, 0.5, 0.4201], ["Ga", 0.0, 0.8333, 0.4201], ["Ga", 1.0, 0.3333, 0.4201], ["N", 0.0, 0.5, 0.4068], ["N", 0.1667, 0.8333, 0.4068], ["N", 0.0, 0.0, 0.4068], ["N", 0.1667, 0.3333, 0.4068], ["N", 0.3333, 0.6667, 0.4068], ["N", 0.3333, 0.1667, 0.4068], ["N", 0.5, 0.5, 0.4068], ["N", 0.6667, 0.8333, 0.4068], ["N", 0.5, 0.0, 0.4068], ["N", 0.6667, 0.3333, 0.4068], ["N", 0.8333, 0.6667, 0.4068], ["N", 0.8333, 0.1667, 0.4068], ["Ga", 0.0, 0.5, 0.3663], ["Ga", 0.1667, 0.8333, 0.3663], ["Ga", 0.0, 0.0, 0.3663], ["Ga", 0.1667, 0.3333, 0.3663], ["Ga", 0.3333, 0.6667, 0.3663], ["Ga", 0.3333, 0.1667, 0.3663], ["Ga", 0.5, 0.5, 0.3663], ["Ga", 0.6667, 0.8333, 0.3663], ["Ga", 0.5, 0.0, 0.3663], ["Ga", 0.6667, 0.3333, 0.3663], ["Ga", 0.8333, 0.6667, 0.3663], ["Ga", 0.8333, 0.1667, 0.3663], ["N", 0.1667, 0.6667, 0.353], ["N", 0.3333, 1.0, 0.353], ["N", 0.1667, 0.1667, 0.353], ["N", 0.3333, 0.5, 0.353], ["N", 0.5, 0.8333, 0.353], ["N", 0.5, 0.3333, 0.353], ["N", 0.6667, 0.6667, 0.353], ["N", 0.8333, 1.0, 0.353], ["N", 0.6667, 0.1667, 0.353], ["N", 0.8333, 0.5, 0.353], ["N", 0.0, 0.8333, 0.353], ["N", 1.0, 0.3333, 0.353], ["H", 0.3333, 1.0, 0.3318], ["H", 0.1667, 0.1667, 0.3318], ["H", 0.3333, 0.5, 0.3318], ["H", 0.5, 0.8333, 0.3318], ["H", 0.6667, 0.6667, 0.3318], ["H", 0.6667, 0.1667, 0.3318], ["H", 0.8333, 0.5, 0.3318], ["H", 0.0, 0.8333, 0.3318], ["H", 1.0, 0.3333, 0.3318], ["Ga", 0.9996, 0.4965, 0.0014], ["Ga", 0.166, 0.8272, 0.9996], ["Ga", 0.9987, 0.0044, 0.0007], ["Ga", 0.1693, 0.334, 0.0013], ["Ga", 0.3337, 0.6624, 0.0005], ["Ga", 0.3257, 0.1568, 0.0021], ["Ga", 0.4964, 0.4911, 0.9998], ["Ga", 0.663, 0.827, 0.9984], ["Ga", 0.5019, 0.9949, 0.9977], ["Ga", 0.6566, 0.3209, 0.9972], ["Ga", 0.8362, 0.669, 0.9964], ["Ga", 0.8346, 0.1687, 0.0013], ["N", 0.1645, 0.6619, 0.0146], ["N", 0.3343, 0.9926, 0.0128], ["N", 0.1664, 0.1671, 0.0151], ["N", 0.3358, 0.4993, 0.0143], ["N", 0.5, 0.8308, 0.0129], ["N", 0.4971, 0.3236, 0.0136], ["N", 0.6672, 0.6613, 0.0119], ["N", 0.8276, 0.9966, 0.0128], ["N", 0.6635, 0.1632, 0.013], ["N", 0.8268, 0.4941, 0.0099], ["N", 0.0008, 0.8348, 0.0123], ["N", 0.002, 0.3336, 0.0155], ["Ga", 0.1667, 0.6661, 0.0541], ["Ga", 0.334, 0.9984, 0.0533], ["Ga", 0.1667, 0.1671, 0.0545], ["Ga", 0.3338, 0.5001, 0.0539], ["Ga", 0.5004, 0.8335, 0.0531], ["Ga", 0.5002, 0.3323, 0.0536], ["Ga", 0.6671, 0.6661, 0.0526], ["Ga", 0.8321, 0.9993, 0.0534], ["Ga", 0.6657, 0.1665, 0.0532], ["Ga", 0.8316, 0.4991, 0.0523], ["Ga", 0.0001, 0.8332, 0.0529], ["Ga", 0.0007, 0.3337, 0.0546], ["N", 0.0, 0.5, 0.0671], ["N", 0.1667, 0.8333, 0.0671], ["N", 0.0, 0.0, 0.0671], ["N", 0.1667, 0.3333, 0.0671], ["N", 0.3333, 0.6667, 0.0671], ["N", 0.3333, 0.1667, 0.0671], ["N", 0.5, 0.5, 0.0671], ["N", 0.6667, 0.8333, 0.0671], ["N", 0.5, 0.0, 0.0671], ["N", 0.6667, 0.3333, 0.0671], ["N", 0.8333, 0.6667, 0.0671], ["N", 0.8333, 0.1667, 0.0671], ["Ga", 0.0, 0.5, 0.1077], ["Ga", 0.1667, 0.8333, 0.1077], ["Ga", 0.0, 0.0, 0.1077], ["Ga", 0.1667, 0.3333, 0.1077], ["Ga", 0.3333, 0.6667, 0.1077], ["Ga", 0.3333, 0.1667, 0.1077], ["Ga", 0.5, 0.5, 0.1077], ["Ga", 0.6667, 0.8333, 0.1077], ["Ga", 0.5, 0.0, 0.1077], ["Ga", 0.6667, 0.3333, 0.1077], ["Ga", 0.8333, 0.6667, 0.1077], ["Ga", 0.8333, 0.1667, 0.1077], ["N", 0.1667, 0.6667, 0.1209], ["N", 0.3333, 1.0, 0.1209], ["N", 0.1667, 0.1667, 0.1209], ["N", 0.3333, 0.5, 0.1209], ["N", 0.5, 0.8333, 0.1209], ["N", 0.5, 0.3333, 0.1209], ["N", 0.6667, 0.6667, 0.1209], ["N", 0.8333, 1.0, 0.1209], ["N", 0.6667, 0.1667, 0.1209], ["N", 0.8333, 0.5, 0.1209], ["N", 0.0, 0.8333, 0.1209], ["N", 1.0, 0.3333, 0.1209], ["Ga", 0.1667, 0.6667, 0.1615], ["Ga", 0.3333, 1.0, 0.1615], ["Ga", 0.1667, 0.1667, 0.1615], ["Ga", 0.3333, 0.5, 0.1615], ["Ga", 0.5, 0.8333, 0.1615], ["Ga", 0.5, 0.3333, 0.1615], ["Ga", 0.6667, 0.6667, 0.1615], ["Ga", 0.8333, 1.0, 0.1615], ["Ga", 0.6667, 0.1667, 0.1615], ["Ga", 0.8333, 0.5, 0.1615], ["Ga", 0.0, 0.8333, 0.1615], ["Ga", 1.0, 0.3333, 0.1615], ["N", 0.0, 0.5, 0.1748], ["N", 0.1667, 0.8333, 0.1748], ["N", 0.0, 0.0, 0.1748], ["N", 0.1667, 0.3333, 0.1748], ["N", 0.3333, 0.6667, 0.1748], ["N", 0.3333, 0.1667, 0.1748], ["N", 0.5, 0.5, 0.1748], ["N", 0.6667, 0.8333, 0.1748], ["N", 0.5, 0.0, 0.1748], ["N", 0.6667, 0.3333, 0.1748], ["N", 0.8333, 0.6667, 0.1748], ["N", 0.8333, 0.1667, 0.1748], ["Ga", 0.0, 0.5, 0.2153], ["Ga", 0.1667, 0.8333, 0.2153], ["Ga", 0.0, 0.0, 0.2153], ["Ga", 0.1667, 0.3333, 0.2153], ["Ga", 0.3333, 0.6667, 0.2153], ["Ga", 0.3333, 0.1667, 0.2153], ["Ga", 0.5, 0.5, 0.2153], ["Ga", 0.6667, 0.8333, 0.2153], ["Ga", 0.5, 0.0, 0.2153], ["Ga", 0.6667, 0.3333, 0.2153], ["Ga", 0.8333, 0.6667, 0.2153], ["Ga", 0.8333, 0.1667, 0.2153], ["N", 0.1667, 0.6667, 0.2286], ["N", 0.3333, 1.0, 0.2286], ["N", 0.1667, 0.1667, 0.2286], ["N", 0.3333, 0.5, 0.2286], ["N", 0.5, 0.8333, 0.2286], ["N", 0.5, 0.3333, 0.2286], ["N", 0.6667, 0.6667, 0.2286], ["N", 0.8333, 1.0, 0.2286], ["N", 0.6667, 0.1667, 0.2286], ["N", 0.8333, 0.5, 0.2286], ["N", 0.0, 0.8333, 0.2286], ["N", 1.0, 0.3333, 0.2286], ["H", 0.3333, 1.0, 0.2498], ["H", 0.1667, 0.1667, 0.2498], ["H", 0.3333, 0.5, 0.2498], ["H", 0.5, 0.8333, 0.2498], ["H", 0.6667, 0.6667, 0.2498], ["H", 0.6667, 0.1667, 0.2498], ["H", 0.8333, 0.5, 0.2498], ["H", 0.0, 0.8333, 0.2498], ["H", 1.0, 0.3333, 0.2498], ["Sn", 0.3475, 0.0241, 0.7547], ["O", 0.7644, 0.8089, 0.6925], ["Si", 0.1097, 0.7148, 0.8952], ["O", 0.8348, 0.1076, 0.8837], ["O", 0.21, 0.9554, 0.6616], ["Sn", 0.6731, 0.9859, 0.6369], ["O", 0.1435, 0.6784, 0.6607], ["Sn", 0.5874, 0.6359, 0.7542], ["O", 0.4265, 0.4623, 0.7691], ["O", 0.5389, 0.0093, 0.96], ["O", 0.9895, 0.3081, 0.9204], ["Sn", 0.7673, 0.3847, 0.7446], ["O", 0.4602, 0.0068, 0.8691], ["O", 0.8659, 0.6891, 0.9591], ["O", 0.9159, 0.629, 0.7945], ["Si", 0.8126, 0.4765, 0.8062], ["O", 0.6482, 0.4246, 0.8091], ["O", 0.9186, 0.8117, 0.7343], ["O", 0.5073, 0.5564, 0.6202], ["O", 0.0856, 0.1615, 0.8705], ["O", 0.0402, 0.5063, 0.9609], ["O", 0.2317, 0.3087, 0.7114], ["Sn", 0.0177, 0.7525, 0.6459], ["O", 0.962, 0.5459, 0.7402], ["Si", 0.4961, 0.5085, 0.8954], ["O", 0.5067, 0.6114, 0.9204], ["O", 0.0292, 0.0302, 0.6996], ["O", 0.4748, 0.6298, 0.7174], ["Sn", 0.7703, 0.1723, 0.8086], ["O", 0.5662, 0.776, 0.6539], ["Si", 0.0848, 0.1663, 0.7199], ["Sn", 0.5039, 0.3439, 0.7794], ["Sn", 0.3404, 0.7014, 0.7981], ["O", 0.8814, 0.4413, 0.8321], ["O", 0.1837, 0.8558, 0.6159], ["O", 0.5374, 0.208, 0.7584], ["Si", 0.2084, 0.38, 0.8232], ["O", 0.4595, 0.4438, 0.9642], ["O", 0.3371, 0.5445, 0.6647], ["Sn", 0.4235, 0.2944, 0.9391], ["O", 0.8122, 0.3487, 0.7849], ["O", 0.2845, 0.3059, 0.8386], ["O", 0.5837, 0.1032, 0.8228], ["O", 0.5846, 0.6094, 0.8693], ["Si", 0.8212, 0.3343, 0.6296], ["Sn", 0.9444, 0.7988, 0.7738], ["O", 0.216, 0.6756, 0.7195], ["O", 0.5445, 0.4012, 0.9072], ["O", 0.4497, 0.8763, 0.6865], ["O", 0.3551, 0.849, 0.8225], ["O", 0.651, 0.8069, 0.9613], ["O", 0.5867, 0.2666, 0.9579], ["O", 0.3471, 0.1479, 0.6184], ["O", 0.3328, 0.6565, 0.6204], ["O", 0.9793, 0.7715, 0.6851], ["Si", 0.1422, 0.1331, 0.7829], ["O", 0.6467, 0.8961, 0.7344], ["O", 0.7814, 0.7742, 0.9171], ["O", 0.8585, 0.2422, 0.9666], ["O", 0.2922, 0.9976, 0.7161], ["Sn", 0.6703, 0.8138, 0.8724], ["O", 0.2257, 0.1937, 0.9221], ["O", 0.8309, 0.3412, 0.6623], ["Si", 0.5884, 0.9176, 0.7632], ["O", 0.3053, 0.1516, 0.7822], ["Sn", 0.2693, 0.5016, 0.705], ["Sn", 0.2612, 0.844, 0.6902], ["O", 0.0656, 0.9994, 0.6219], ["O", 0.042, 0.9774, 0.7949], ["O", 0.2154, 0.8798, 0.8893], ["Si", 0.5758, 0.1338, 0.9389], ["O", 0.7464, 0.7473, 0.7781], ["O", 0.1852, 0.6031, 0.7721], ["O", 0.8638, 0.6633, 0.6206], ["O", 0.0144, 0.0605, 0.9647], ["O", 0.4378, 0.0993, 0.9181], ["O", 0.6186, 0.8666, 0.9074], ["O", 0.734, 0.256, 0.7156], ["O", 0.5199, 0.7586, 0.7779], ["O", 0.2822, 0.116, 0.9643], ["O", 0.7214, 0.0463, 0.7773], ["O", 0.3197, 0.6644, 0.963], ["O", 0.9007, 0.1444, 0.8304], ["Si", 0.9213, 0.8594, 0.703], ["O", 0.7059, 0.189, 0.9176], ["Si", 0.1363, 0.0716, 0.9449], ["O", 0.439, 0.9155, 0.7641], ["O", 0.085, 0.6214, 0.8667], ["Si", 0.256, 0.2493, 0.8711], ["Si", 0.216, 0.011, 0.63], ["O", 0.9598, 0.6862, 0.9067], ["Si", 0.121, 0.6588, 0.7484], ["O", 0.3328, 0.4011, 0.8865], ["Si", 0.8505, 0.2389, 0.9014], ["Si", 0.9165, 0.7677, 0.9298], ["Si", 0.4485, 0.6331, 0.6391], ["Si", 0.9262, 0.0848, 0.86], ["O", 0.753, 0.8965, 0.6149], ["O", 0.1819, 0.66, 0.9174], ["O", 0.058, 0.9218, 0.9293], ["O", 0.821, 0.1897, 0.6189], ["Sn", 0.6014, 0.8367, 0.6956], ["O", 0.1402, 0.268, 0.7964], ["O", 0.6941, 0.3433, 0.617], ["O", 0.9757, 0.4724, 0.619], ["O", 0.9614, 0.2042, 0.7222], ["O", 0.1428, 0.813, 0.7596], ["O", 0.8896, 0.3609, 0.8788], ["Sn", 0.8705, 0.2437, 0.6918], ["Si", 0.4958, 0.9572, 0.8405], ["Si", 0.6347, 0.7641, 0.9299], ["O", 0.3257, 0.5363, 0.8148], ["O", 0.7417, 0.0444, 0.6757], ["Si", 0.9972, 0.4616, 0.8558], ["O", 0.3219, 0.1464, 0.874], ["O", 0.5163, 0.9891, 0.6197], ["Sn", 0.1471, 0.5037, 0.644], ["O", 0.1081, 0.1213, 0.7503], ["O", 0.0809, 0.4131, 0.6827], ["O", 0.1624, 0.7862, 0.9628], ["O", 0.8606, 0.9176, 0.8575], ["O", 0.0957, 0.4078, 0.8409], ["Si", 0.1852, 0.6633, 0.9509], ["O", 0.6601, 0.4822, 0.7502], ["Si", 0.3548, 0.0326, 0.8882], ["O", 0.5851, 0.879, 0.8438], ["O", 0.153, 0.3593, 0.621], ["O", 0.1469, 0.3432, 0.9642], ["Si", 0.0102, 0.3408, 0.9531]]}, "structure_after_r2scan": {"lattice_angstrom": [[9.567, 5.524, 0.0], [-9.567, 5.524, 0.0], [0.0, 0.0, 48.242]], "sites_fractional": [["Ga", 0.9973, 0.5006, 0.5791], ["Ga", 0.1703, 0.8384, 0.579], ["Ga", 0.0054, 0.0024, 0.5841], ["Ga", 0.1667, 0.3412, 0.5843], ["Ga", 0.3377, 0.6706, 0.5817], ["Ga", 0.3383, 0.1728, 0.5817], ["Ga", 0.5021, 0.5106, 0.5838], ["Ga", 0.6782, 0.8404, 0.5801], ["Ga", 0.5037, 0.0029, 0.5821], ["Ga", 0.6666, 0.3363, 0.5793], ["Ga", 0.838, 0.6693, 0.582], ["Ga", 0.8351, 0.1697, 0.5792], ["N", 0.1687, 0.6681, 0.5691], ["N", 0.3393, 0.0054, 0.5678], ["N", 0.1691, 0.1736, 0.5703], ["N", 0.3341, 0.5033, 0.5688], ["N", 0.5045, 0.8348, 0.5686], ["N", 0.501, 0.3423, 0.5694], ["N", 0.6713, 0.6693, 0.5688], ["N", 0.846, 0.0097, 0.5674], ["N", 0.667, 0.1679, 0.567], ["N", 0.8347, 0.5037, 0.5669], ["N", 0.002, 0.8375, 0.568], ["N", 0.0014, 0.3366, 0.5677], ["Ga", 0.1674, 0.6667, 0.5276], ["Ga", 0.3351, 0.0015, 0.5276], ["Ga", 0.166, 0.1676, 0.529], ["Ga", 0.3333, 0.4997, 0.5284], ["Ga", 0.5006, 0.8336, 0.528], ["Ga", 0.4995, 0.335, 0.5282], ["Ga", 0.667, 0.6662, 0.5281], ["Ga", 0.8361, 0.0016, 0.5274], ["Ga", 0.6663, 0.1662, 0.5272], ["Ga", 0.8335, 0.501, 0.527], ["Ga", 0.9992, 0.8342, 0.5278], ["Ga", 0.0008, 0.3333, 0.5275], ["N", 0.0, 0.5, 0.5145], ["N", 0.1667, 0.8333, 0.5145], ["N", 0.0, 0.0, 0.5145], ["N", 0.1667, 0.3333, 0.5145], ["N", 0.3333, 0.6667, 0.5145], ["N", 0.3333, 0.1667, 0.5145], ["N", 0.5, 0.5, 0.5145], ["N", 0.6667, 0.8333, 0.5145], ["N", 0.5, 0.0, 0.5145], ["N", 0.6667, 0.3333, 0.5145], ["N", 0.8333, 0.6667, 0.5145], ["N", 0.8333, 0.1667, 0.5145], ["Ga", 0.0, 0.5, 0.4739], ["Ga", 0.1667, 0.8333, 0.4739], ["Ga", 0.0, 0.0, 0.4739], ["Ga", 0.1667, 0.3333, 0.4739], ["Ga", 0.3333, 0.6667, 0.4739], ["Ga", 0.3333, 0.1667, 0.4739], ["Ga", 0.5, 0.5, 0.4739], ["Ga", 0.6667, 0.8333, 0.4739], ["Ga", 0.5, 0.0, 0.4739], ["Ga", 0.6667, 0.3333, 0.4739], ["Ga", 0.8333, 0.6667, 0.4739], ["Ga", 0.8333, 0.1667, 0.4739], ["N", 0.1667, 0.6667, 0.4607], ["N", 0.3333, 1.0, 0.4607], ["N", 0.1667, 0.1667, 0.4607], ["N", 0.3333, 0.5, 0.4607], ["N", 0.5, 0.8333, 0.4607], ["N", 0.5, 0.3333, 0.4607], ["N", 0.6667, 0.6667, 0.4607], ["N", 0.8333, 1.0, 0.4607], ["N", 0.6667, 0.1667, 0.4607], ["N", 0.8333, 0.5, 0.4607], ["N", 0.0, 0.8333, 0.4607], ["N", 1.0, 0.3333, 0.4607], ["Ga", 0.1667, 0.6667, 0.4201], ["Ga", 0.3333, 1.0, 0.4201], ["Ga", 0.1667, 0.1667, 0.4201], ["Ga", 0.3333, 0.5, 0.4201], ["Ga", 0.5, 0.8333, 0.4201], ["Ga", 0.5, 0.3333, 0.4201], ["Ga", 0.6667, 0.6667, 0.4201], ["Ga", 0.8333, 1.0, 0.4201], ["Ga", 0.6667, 0.1667, 0.4201], ["Ga", 0.8333, 0.5, 0.4201], ["Ga", 0.0, 0.8333, 0.4201], ["Ga", 1.0, 0.3333, 0.4201], ["N", 0.0, 0.5, 0.4068], ["N", 0.1667, 0.8333, 0.4068], ["N", 0.0, 0.0, 0.4068], ["N", 0.1667, 0.3333, 0.4068], ["N", 0.3333, 0.6667, 0.4068], ["N", 0.3333, 0.1667, 0.4068], ["N", 0.5, 0.5, 0.4068], ["N", 0.6667, 0.8333, 0.4068], ["N", 0.5, 0.0, 0.4068], ["N", 0.6667, 0.3333, 0.4068], ["N", 0.8333, 0.6667, 0.4068], ["N", 0.8333, 0.1667, 0.4068], ["Ga", 0.0, 0.5, 0.3663], ["Ga", 0.1667, 0.8333, 0.3663], ["Ga", 0.0, 0.0, 0.3663], ["Ga", 0.1667, 0.3333, 0.3663], ["Ga", 0.3333, 0.6667, 0.3663], ["Ga", 0.3333, 0.1667, 0.3663], ["Ga", 0.5, 0.5, 0.3663], ["Ga", 0.6667, 0.8333, 0.3663], ["Ga", 0.5, 0.0, 0.3663], ["Ga", 0.6667, 0.3333, 0.3663], ["Ga", 0.8333, 0.6667, 0.3663], ["Ga", 0.8333, 0.1667, 0.3663], ["N", 0.1667, 0.6667, 0.353], ["N", 0.3333, 1.0, 0.353], ["N", 0.1667, 0.1667, 0.353], ["N", 0.3333, 0.5, 0.353], ["N", 0.5, 0.8333, 0.353], ["N", 0.5, 0.3333, 0.353], ["N", 0.6667, 0.6667, 0.353], ["N", 0.8333, 1.0, 0.353], ["N", 0.6667, 0.1667, 0.353], ["N", 0.8333, 0.5, 0.353], ["N", 0.0, 0.8333, 0.353], ["N", 1.0, 0.3333, 0.353], ["H", 0.3333, 1.0, 0.3318], ["H", 0.1667, 0.1667, 0.3318], ["H", 0.3333, 0.5, 0.3318], ["H", 0.5, 0.8333, 0.3318], ["H", 0.6667, 0.6667, 0.3318], ["H", 0.6667, 0.1667, 0.3318], ["H", 0.8333, 0.5, 0.3318], ["H", 0.0, 0.8333, 0.3318], ["H", 1.0, 0.3333, 0.3318], ["Ga", 0.998, 0.4956, 0.002], ["Ga", 0.1639, 0.8262, 0.9998], ["Ga", 0.9968, 0.0032, 0.0011], ["Ga", 0.1682, 0.3336, 0.0011], ["Ga", 0.3319, 0.6623, 0.0006], ["Ga", 0.3231, 0.1555, 0.002], ["Ga", 0.4933, 0.4891, 0.9999], ["Ga", 0.6611, 0.8255, 0.9992], ["Ga", 0.5004, 0.9944, 0.998], ["Ga", 0.6549, 0.32, 0.9979], ["Ga", 0.834, 0.6677, 0.9969], ["Ga", 0.8325, 0.1672, 0.0017], ["N", 0.1629, 0.6612, 0.0146], ["N", 0.3326, 0.9919, 0.0127], ["N", 0.1648, 0.1667, 0.0149], ["N", 0.3337, 0.499, 0.0142], ["N", 0.4983, 0.8302, 0.0129], ["N", 0.4951, 0.3221, 0.0135], ["N", 0.6646, 0.659, 0.012], ["N", 0.8258, 0.9954, 0.013], ["N", 0.662, 0.1622, 0.0131], ["N", 0.8258, 0.4936, 0.0101], ["N", 0.999, 0.8335, 0.0123], ["N", 0.0003, 0.3326, 0.0154], ["Ga", 0.1667, 0.6662, 0.0543], ["Ga", 0.3338, 0.9984, 0.0533], ["Ga", 0.1666, 0.1673, 0.0545], ["Ga", 0.3333, 0.5001, 0.0539], ["Ga", 0.5, 0.8335, 0.0533], ["Ga", 0.4998, 0.3321, 0.0537], ["Ga", 0.6666, 0.6655, 0.0528], ["Ga", 0.8319, 0.9992, 0.0536], ["Ga", 0.6654, 0.1663, 0.0534], ["Ga", 0.8314, 0.4991, 0.0526], ["Ga", 0.9999, 0.8331, 0.0531], ["Ga", 0.0007, 0.3336, 0.0547], ["N", 0.0, 0.5, 0.0671], ["N", 0.1667, 0.8333, 0.0671], ["N", 0.0, 0.0, 0.0671], ["N", 0.1667, 0.3333, 0.0671], ["N", 0.3333, 0.6667, 0.0671], ["N", 0.3333, 0.1667, 0.0671], ["N", 0.5, 0.5, 0.0671], ["N", 0.6667, 0.8333, 0.0671], ["N", 0.5, 0.0, 0.0671], ["N", 0.6667, 0.3333, 0.0671], ["N", 0.8333, 0.6667, 0.0671], ["N", 0.8333, 0.1667, 0.0671], ["Ga", 0.0, 0.5, 0.1077], ["Ga", 0.1667, 0.8333, 0.1077], ["Ga", 0.0, 0.0, 0.1077], ["Ga", 0.1667, 0.3333, 0.1077], ["Ga", 0.3333, 0.6667, 0.1077], ["Ga", 0.3333, 0.1667, 0.1077], ["Ga", 0.5, 0.5, 0.1077], ["Ga", 0.6667, 0.8333, 0.1077], ["Ga", 0.5, 0.0, 0.1077], ["Ga", 0.6667, 0.3333, 0.1077], ["Ga", 0.8333, 0.6667, 0.1077], ["Ga", 0.8333, 0.1667, 0.1077], ["N", 0.1667, 0.6667, 0.1209], ["N", 0.3333, 1.0, 0.1209], ["N", 0.1667, 0.1667, 0.1209], ["N", 0.3333, 0.5, 0.1209], ["N", 0.5, 0.8333, 0.1209], ["N", 0.5, 0.3333, 0.1209], ["N", 0.6667, 0.6667, 0.1209], ["N", 0.8333, 1.0, 0.1209], ["N", 0.6667, 0.1667, 0.1209], ["N", 0.8333, 0.5, 0.1209], ["N", 0.0, 0.8333, 0.1209], ["N", 1.0, 0.3333, 0.1209], ["Ga", 0.1667, 0.6667, 0.1615], ["Ga", 0.3333, 1.0, 0.1615], ["Ga", 0.1667, 0.1667, 0.1615], ["Ga", 0.3333, 0.5, 0.1615], ["Ga", 0.5, 0.8333, 0.1615], ["Ga", 0.5, 0.3333, 0.1615], ["Ga", 0.6667, 0.6667, 0.1615], ["Ga", 0.8333, 1.0, 0.1615], ["Ga", 0.6667, 0.1667, 0.1615], ["Ga", 0.8333, 0.5, 0.1615], ["Ga", 0.0, 0.8333, 0.1615], ["Ga", 1.0, 0.3333, 0.1615], ["N", 0.0, 0.5, 0.1748], ["N", 0.1667, 0.8333, 0.1748], ["N", 0.0, 0.0, 0.1748], ["N", 0.1667, 0.3333, 0.1748], ["N", 0.3333, 0.6667, 0.1748], ["N", 0.3333, 0.1667, 0.1748], ["N", 0.5, 0.5, 0.1748], ["N", 0.6667, 0.8333, 0.1748], ["N", 0.5, 0.0, 0.1748], ["N", 0.6667, 0.3333, 0.1748], ["N", 0.8333, 0.6667, 0.1748], ["N", 0.8333, 0.1667, 0.1748], ["Ga", 0.0, 0.5, 0.2153], ["Ga", 0.1667, 0.8333, 0.2153], ["Ga", 0.0, 0.0, 0.2153], ["Ga", 0.1667, 0.3333, 0.2153], ["Ga", 0.3333, 0.6667, 0.2153], ["Ga", 0.3333, 0.1667, 0.2153], ["Ga", 0.5, 0.5, 0.2153], ["Ga", 0.6667, 0.8333, 0.2153], ["Ga", 0.5, 0.0, 0.2153], ["Ga", 0.6667, 0.3333, 0.2153], ["Ga", 0.8333, 0.6667, 0.2153], ["Ga", 0.8333, 0.1667, 0.2153], ["N", 0.1667, 0.6667, 0.2286], ["N", 0.3333, 1.0, 0.2286], ["N", 0.1667, 0.1667, 0.2286], ["N", 0.3333, 0.5, 0.2286], ["N", 0.5, 0.8333, 0.2286], ["N", 0.5, 0.3333, 0.2286], ["N", 0.6667, 0.6667, 0.2286], ["N", 0.8333, 1.0, 0.2286], ["N", 0.6667, 0.1667, 0.2286], ["N", 0.8333, 0.5, 0.2286], ["N", 0.0, 0.8333, 0.2286], ["N", 1.0, 0.3333, 0.2286], ["H", 0.3333, 1.0, 0.2498], ["H", 0.1667, 0.1667, 0.2498], ["H", 0.3333, 0.5, 0.2498], ["H", 0.5, 0.8333, 0.2498], ["H", 0.6667, 0.6667, 0.2498], ["H", 0.6667, 0.1667, 0.2498], ["H", 0.8333, 0.5, 0.2498], ["H", 0.0, 0.8333, 0.2498], ["H", 1.0, 0.3333, 0.2498], ["Sn", 0.3478, 0.029, 0.7551], ["O", 0.731, 0.8049, 0.7128], ["Si", 0.1002, 0.71, 0.8956], ["O", 0.8243, 0.0998, 0.8841], ["O", 0.1879, 0.9563, 0.6633], ["Sn", 0.6676, 0.9837, 0.6368], ["O", 0.1129, 0.6805, 0.6625], ["Sn", 0.606, 0.6534, 0.7481], ["O", 0.441, 0.4858, 0.7649], ["O", 0.533, 0.0062, 0.96], ["O", 0.9808, 0.3056, 0.9202], ["Sn", 0.7723, 0.3897, 0.7447], ["O", 0.4492, 0.9996, 0.8689], ["O", 0.8541, 0.6833, 0.9592], ["O", 0.909, 0.6274, 0.7932], ["Si", 0.8068, 0.4762, 0.8056], ["O", 0.6417, 0.4261, 0.807], ["O", 0.9596, 0.8137, 0.7307], ["O", 0.498, 0.5549, 0.621], ["O", 0.0758, 0.1575, 0.8714], ["O", 0.0342, 0.5013, 0.9611], ["O", 0.2136, 0.3144, 0.7137], ["Sn", 0.9964, 0.7644, 0.6452], ["O", 0.9694, 0.5444, 0.7411], ["Si", 0.4843, 0.5029, 0.8963], ["O", 0.4958, 0.6039, 0.9218], ["O", 0.9952, 0.0353, 0.7017], ["O", 0.4608, 0.6407, 0.7164], ["Sn", 0.7643, 0.1666, 0.8089], ["O", 0.5707, 0.7702, 0.6563], ["Si", 0.0642, 0.174, 0.7218], ["Sn", 0.505, 0.358, 0.7759], ["Sn", 0.3544, 0.7011, 0.7968], ["O", 0.873, 0.4434, 0.8321], ["O", 0.1795, 0.8577, 0.6173], ["O", 0.5354, 0.2149, 0.757], ["Si", 0.206, 0.381, 0.8234], ["O", 0.4354, 0.4262, 0.9654], ["O", 0.3271, 0.5483, 0.6653], ["Sn", 0.414, 0.2858, 0.9394], ["O", 0.8069, 0.3467, 0.785], ["O", 0.2743, 0.3025, 0.8397], ["O", 0.5778, 0.0941, 0.8231], ["O", 0.5713, 0.6046, 0.8702], ["Si", 0.8147, 0.3305, 0.6289], ["Sn", 0.9534, 0.801, 0.772], ["O", 0.216, 0.6794, 0.7186], ["O", 0.5337, 0.3958, 0.9076], ["O", 0.4304, 0.8688, 0.6788], ["O", 0.3521, 0.8303, 0.8241], ["O", 0.6442, 0.8001, 0.9621], ["O", 0.5785, 0.2617, 0.9578], ["O", 0.3354, 0.1493, 0.6197], ["O", 0.3318, 0.6648, 0.6217], ["O", 0.9026, 0.7836, 0.6777], ["Si", 0.1377, 0.1346, 0.7828], ["O", 0.5972, 0.9524, 0.7293], ["O", 0.7697, 0.7671, 0.9169], ["O", 0.8518, 0.2348, 0.9665], ["O", 0.2937, 0.9931, 0.7166], ["Sn", 0.6656, 0.8089, 0.8741], ["O", 0.2168, 0.1851, 0.9218], ["O", 0.8169, 0.3338, 0.6616], ["Si", 0.5801, 0.9347, 0.762], ["O", 0.3032, 0.163, 0.7792], ["Sn", 0.2565, 0.5073, 0.7052], ["Sn", 0.2525, 0.8458, 0.6887], ["O", 0.0512, 0.9895, 0.6224], ["O", 0.0506, 0.9764, 0.7946], ["O", 0.2054, 0.8752, 0.8898], ["Si", 0.5688, 0.1299, 0.9388], ["O", 0.7607, 0.7661, 0.7729], ["O", 0.1998, 0.6034, 0.7704], ["O", 0.8532, 0.6552, 0.6193], ["O", 0.0066, 0.0529, 0.9648], ["O", 0.4301, 0.0941, 0.9179], ["O", 0.6066, 0.8601, 0.9084], ["O", 0.726, 0.271, 0.7137], ["O", 0.5269, 0.7704, 0.7719], ["O", 0.2728, 0.1071, 0.9642], ["O", 0.7229, 0.0496, 0.7763], ["O", 0.3134, 0.6616, 0.9631], ["O", 0.8965, 0.142, 0.8308], ["Si", 0.9014, 0.8635, 0.7055], ["O", 0.6981, 0.187, 0.9171], ["Si", 0.1272, 0.0637, 0.9448], ["O", 0.435, 0.9295, 0.7718], ["O", 0.0754, 0.6181, 0.867], ["Si", 0.246, 0.2441, 0.8723], ["Si", 0.206, 0.0104, 0.6307], ["O", 0.9493, 0.6784, 0.9071], ["Si", 0.1279, 0.6598, 0.7488], ["O", 0.3206, 0.3962, 0.8876], ["Si", 0.8426, 0.2345, 0.9012], ["Si", 0.9054, 0.7606, 0.93], ["Si", 0.4438, 0.6345, 0.6403], ["Si", 0.9175, 0.0787, 0.8606], ["O", 0.7413, 0.8883, 0.6154], ["O", 0.1728, 0.6548, 0.9175], ["O", 0.046, 0.9145, 0.929], ["O", 0.8176, 0.1865, 0.6189], ["Sn", 0.578, 0.8413, 0.6963], ["O", 0.1379, 0.2686, 0.7967], ["O", 0.6865, 0.3377, 0.6165], ["O", 0.9684, 0.4703, 0.619], ["O", 0.9465, 0.22, 0.7243], ["O", 0.1499, 0.8107, 0.7615], ["O", 0.8832, 0.3526, 0.8774], ["Sn", 0.8568, 0.2426, 0.6916], ["Si", 0.4903, 0.948, 0.8413], ["Si", 0.6236, 0.7576, 0.9308], ["O", 0.331, 0.5328, 0.814], ["O", 0.7343, 0.0383, 0.676], ["Si", 0.9905, 0.4607, 0.8553], ["O", 0.3125, 0.1412, 0.8741], ["O", 0.5134, 0.9912, 0.6198], ["Sn", 0.1396, 0.5102, 0.6439], ["O", 0.0852, 0.12, 0.7512], ["O", 0.0705, 0.4169, 0.6822], ["O", 0.1532, 0.7802, 0.9629], ["O", 0.8539, 0.9119, 0.8582], ["O", 0.0927, 0.4135, 0.8395], ["Si", 0.1778, 0.6584, 0.9511], ["O", 0.6687, 0.4925, 0.7475], ["Si", 0.3455, 0.0271, 0.8882], ["O", 0.5866, 0.8779, 0.845], ["O", 0.1521, 0.3677, 0.6214], ["O", 0.1382, 0.3361, 0.964], ["Si", 0.0027, 0.3358, 0.953]]}, "definitions": "The barrier for holes is the channel's valence edge less the insulator's, and that for electrons is the insulator's conduction edge less the channel's. By our own rule, the glass's valence edge passes over one filled level for every 20 anions, which in oxides usually puts it 0.2 to 0.7 eV under the highest, and with nitrogen can put it further. Its conduction edge passes over up to as many empty levels that are spread over fewer than ten atoms.", "run_times": ["r²SCAN and HSE06 on the channel's crystal (4 atoms): 11 s on 16 vCPUs (Intel Xeon).", "melt, quench and vibrations of the glass with PET-MAD, 6 runs (114 atoms): 1,793 to 2,736 s each on 4 vCPUs (AMD EPYC).", "r²SCAN relaxation of the glass in the DFT code, 6 runs (114 atoms): 236 to 503 s each on 16 vCPUs (AMD EPYC).", "levels of the glass in the DFT code, once with HSE06 and twice with dielectric-dependent PBE0, 6 runs (114 atoms): 287 to 449 s each on 16 vCPUs (AMD EPYC).", "melt and quench of the insulator on the channel with PET-MAD, 10 runs (297 atoms): 664 to 1,768 s each on 16 vCPUs (AMD EPYC, Intel Xeon).", "r²SCAN relaxation of the stack in the DFT code, 10 runs (387 atoms): 360 to 1,059 s each on 16 vCPUs (AMD EPYC, Intel Xeon)."]}